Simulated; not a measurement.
{"formula": "NaLi2TiBr6", "space_group": "P1", "property": "refractive index and optical absorption", "method": {"name": "r²SCAN+U+rVV10 by independent particles, moved to HSE06's gap, without excitons, local fields, phonons or spin–orbit coupling", "program": "dft", "known_error": "We have no test on magnets, and in our tests on 54 other crystals with direct gaps over 1.2 eV, it missed the refractive index measured below the gap by 3% on average."}, "notes": ["In a magnet one shift for all transitions is crude, and those within an ion's own shell, which colour many such crystals, are missing.", "The onsets share the error of HSE06's gap. In our tests on 44 magnetic insulators of 3d metals, HSE06 missed the measured gap, mostly an edge of absorption, by 0.7 eV on average, and was usually too wide.", "Coordinates of k are in the reciprocal axes of the conventional cell.", "The remaining notes are on the crystal's structure and ground state.", "In our tests on five chlorides and bromides, the gap in r²SCAN with a U was up to 1.5 eV too narrow.", "r²SCAN+U+rVV10 can choose the wrong magnetic order, or give one to a crystal that really has none.", "A U can give moments to a compound with one d electron that really has none, as it does the metal SrVO₃, and VO₂, whose ions really pair.", "With a U, an order of the d orbitals can distort a crystal far more than it really does."], "caution": "The crystal's structure or ground state is in some doubt; see the notes after the results.", "values": {"refractive_index_at_long_wavelengths": 1.9, "electronic_permittivity": 3.6, "refractive_index_at_589_nm": 1.96, "refractive_index_at_589_nm_by_polarisation": {"at 63° from b": 1.94, "at 20° from c": 1.96, "at 27° from a": 1.98}, "birefringence_at_long_wavelengths": 0.027, "birefringence_at_589_nm": 0.037, "abbe_number": null, "onset_of_direct_absorption_at_1_per_μm_eV": 2.74, "onset_above_band_gap_eV": 0.17, "onset_of_direct_absorption_at_10_per_μm_eV": 3.79, "direct_absorption_at_589_nm_per_μm": 0, "efficiency_of_an_ideal_solar_cell_0.5_μm_thick_by_direct_absorption_percent": 4.1}, "structure": {"cell": {"a": 6.75, "b": 6.764, "c": 7.385, "alpha": 90.24, "beta": 117.11, "gamma": 119.59}, "sites": [["Na", "1a", 0, 0, 0], ["Li", "1a", 0.6059, 0.3013, 0.9105], ["Li", "1a", 0.6259, 0.8168, 0.4377], ["Ti", "1a", 0.9842, 0.4923, 0.4726], ["Br", "1a", 0.1258, 0.2427, 0.6976], ["Br", "1a", 0.1307, 0.4326, 0.2195], ["Br", "1a", 0.4598, 0.8889, 0.6972], ["Br", "1a", 0.5214, 0.0933, 0.2178], ["Br", "1a", 0.7908, 0.6993, 0.2188], ["Br", "1a", 0.8144, 0.5726, 0.6988]], "relaxed_in": "r²SCAN+U+rVV10 (U = 1.4 eV on Ti)", "starting_structure": "a calculated one from the Alexandria database"}, "ground_state": {"method": "r²SCAN+U+rVV10", "program": "dft", "energy_above_hull_meV_per_atom": 25, "magnetic_order": "ferromagnetic", "kind_of_order_is_decided_in_this_method": false}, "notes_on_the_results": {"notes": ["Every transition is moved up by 0.92 eV, which makes the least direct gap 2.57 eV, as in HSE06. That is also its band gap.", "The transition across r²SCAN+U+rVV10's least direct gap, at the zone-boundary point k = (0.5, −0.5, 0), is forbidden or nearly so: its Kane energy 2|p|²/m is under 0.01 eV. No transition at that point up to 3.0 eV higher has a mean Kane energy of 1 eV.", "The polarisations' onsets lie close together: their spread, from where one reaches 1 per μm to where all do, is 0.05 eV.", "Up to 10 eV, the mean ε₂, smoothed by 0.1 eV, has peaks of 0.21 at 2.8 eV, 2.0 at 4.8 eV, 2.5 at 5.8 eV and 2.1 at 7.0 eV.", "The mean index rises by 0.0643 from 656 to 486 nm, for an Abbe number of 14.9, which doesn't count, since the crystal absorbs at or near those wavelengths.", "Sunlight (AM1.5G) offers 5.4 mA/cm² above the band gap of 2.57 eV, of which a film 500 nm thick on a mirror, with no reflection at its front, absorbs 2.0. With only the radiative loss of a perfect absorber with that gap, a film's efficiency would be 4.1%.", "The remaining notes are on the crystal's structure and ground state.", "The crystal's structure is within 0.1 Å of space group R3.", "The crystal's relaxation began in space group R3 with 10 atoms in the primitive cell, and didn't keep that symmetry.", "The magnetic order is undecided, since the lowest states are too close to rank with confidence.", "The gap depends on the order: in r²SCAN+U+rVV10 and on the same k-points, another state, with opposed spins and no net moment, has a gap that is 0.15 eV wider."]}, "run_times": {"this_property": ["HSE06 single point with band energies (10 atoms, 3×3×3 k-mesh, bands at 7 k-points, spin-polarised): 38 s on 16 vCPUs (Intel Xeon).", "r²SCAN+U+rVV10 single point with independent-particle optics (10 atoms, 180 k-points, 86 bands, k·p interpolation between the k-points, spin-polarised): 80 s on 16 vCPUs (Intel Xeon).", "r²SCAN+U+rVV10 single point with independent-particle optics (10 atoms, 180 k-points, 1 k-point for the optics, 23 empty bands, spin-polarised): 99 s on 16 vCPUs (Intel Xeon).", "Together these used 58 vCPU-minutes."]}}